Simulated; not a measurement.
{"formula": "PbS3O10", "space_group": "Pbcn", "property": "orbital make-up of the electronic states", "method": {"name": "r²SCAN, with Löwdin's projections of the states", "program": "our DFT code", "known_error": "In our tests on 61 crystals, our DFT code and VASP agreed within 0.05 eV on a centre and 1 point on a share nine times in ten, but another choice of orbitals often changes a share by 10 to 60% of itself, and typically moves a centre by 0.1 eV, or by 0.3 for an early metal's d and 0.7 for a metal's p."}, "notes": ["Our DFT code projects the states on free atoms' orbitals, made orthogonal by Löwdin's method, and our own script averages over energy, so counts and shares are approximate.", "A shell's centre is the mean energy of the middle 80% of its filled states, over all its element's atoms, and its marks are the means around their 10% and 90% points. Its count includes its share of the bonds, so a formally empty shell has one too.", "Energies are from the valence-band top, and states are counted down to −12 eV, or −17 for Pb 6s. A shell may have gaps between its marks, so its centre is a mean and needn't be a level. Weight in a distant band can pull a mark far out, and the centre too.", "The shares of the highest filled and the lowest empty state are means over any states that are degenerate with them. Those within 0.3 eV can differ, since a flatter band nearby can outweigh that state.", "The rest of the states lies in shells that aren't named, such as most elements' outer s, or in no orbital, as between the atoms.", "These states are calculated without spin–orbit coupling, which would split Pb 6p.", "The remaining notes are on the crystal's structure and ground state.", "The gap in r²SCAN is typically 20 to 30% too narrow, by our tests.", "With spin–orbit coupling a gap in r²SCAN is usually too narrow, so it needn't be nearer the real one than the gap without."], "caution": "Some of these results are doubtful; see the notes after them.", "structure": {"cell": {"a": 11.059, "b": 8.636, "c": 8.049}, "sites": [["Pb", "4c", 0, 0.211, 0.25], ["S", "4c", 0, 0.7857, 0.25], ["S", "8d", 0.1745, 0.4302, 0.597], ["O", "8d", 0.0071, 0.13, 0.9022], ["O", "8d", 0.1037, 0.4292, 0.0992], ["O", "8d", 0.1122, 0.3236, 0.755], ["O", "8d", 0.1608, 0.3368, 0.45], ["O", "8d", 0.2052, 0.0569, 0.1623]], "relaxed_in": "r²SCAN", "starting_structure": "a calculated one from the Materials Project"}, "values": {"filled_shells": {"Pb 6s": {"electrons_per_atom": 1.9, "centre_eV": -4.52, "lower_mark_eV": -8.3, "upper_mark_eV": -1.2}, "Pb 6p": {"electrons_per_atom": 0.7, "centre_eV": -4.92, "lower_mark_eV": -8.0, "upper_mark_eV": -1.3}, "S 3p": {"electrons_per_atom": 1.4, "centre_eV": -6.45, "lower_mark_eV": -11.1, "upper_mark_eV": -3.0}, "O 2p": {"electrons_per_atom": 4.8, "centre_eV": -2.95, "lower_mark_eV": -7.2, "upper_mark_eV": -0.6}}, "shares_within_0.3_eV_of_the_valence_band_top_percent": {"O 2p": 96, "Pb 6s": 2, "Pb 6p": 1, "the rest": 1}, "shares_within_0.3_eV_of_the_conduction_band_bottom_percent": {"Pb 6p": 64, "O 2p": 8, "S 3p": 3, "the rest": 24}, "shares_of_the_highest_filled_state_percent": {"O 2p": 96, "Pb 6s": 3, "the rest": 1}, "shares_of_the_lowest_empty_state_percent": {"Pb 6p": 62, "O 2p": 8, "S 3p": 3, "the rest": 27}}, "ground_state": {"method": "r²SCAN", "program": "our DFT code", "energy_above_hull_meV_per_atom": 0, "magnetic_order": "none"}, "notes_on_the_results": {"notes": ["What a shell has below the lowest energy that is counted, as in the 2s bands of N, O and F, is left out, so its count can be short. That limit may run through a band here, so the marks and centres of S 3p may depend on it.", "The remaining notes are on the crystal's structure and ground state.", "The ground state's band edges weren't searched for again with spin–orbit coupling, so its gap with that may be too wide."]}, "run_times": {"this_property": ["Our DFT code, r²SCAN single point with density of states (56 atoms, 3×3×3 k-mesh, 245-point k-mesh for the density of states): 90 s on 16 vCPUs (AMD EPYC)."]}}